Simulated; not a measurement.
{"compound": "Rh(C13H19)(cod)", "formula": "C21H31Rh", "g_per_mol": 386.4, "ligands_with_charges_guessed_from_their_bond_lengths": {"C13H19": "C=C(C)[CH-]C1=CCC2CC1C2(C)C, bound by 5 C in the start", "cod": "C1CC=CCCC=C1, bound by 4 C in the start"}, "crystal": "This packing is hypothetical. The start is the measured structure of Ir(C13H19)(cod) (at 100 K, Fecker et al., 2013, doi:10.1021/om301189g; COD 4080021), with its Ir replaced by Rh. A real crystal of the compound, if there is one, may pack or join in another way, which would probably make it less volatile. As it's used here, it's in P2_1 and is made of molecules, with 4 C21H31Rh in a primitive cell.", "method": "Plane-wave PAW DFT in VASP 6.6.1, at 520 eV, without spin–orbit coupling. rev-vdW-DF2 relaxed the crystal, with its cell and in its starting symmetry unless a mode at Γ proved clearly unstable, and the free molecule. r²SCAN-D4, r²SCAN+rVV10 and, in all but the dearest crystals, PBE0-D4 are single points on those structures. The compound is taken to stay this crystal and to evaporate whole: melting, other crystal forms, the loss of a ligand and decomposition weren't calculated, so a value doesn't show that it can be sublimed. Each molecule is in a cube that keeps it over 9 Å from its images, with a dipole correction. The crystal's k-mesh is 2×2×1 for its energies, in a primitive cell of 8.3×9.5×24.2 Å, and repeats over at least 10.5 Å for its relaxation. PBE0's exact exchange is cut off at 7 Å in both phases. No larger or smaller molecule was tried in the vapour. Its vibrations weren't calculated, so it has no vapour pressure, and the crystal's stability is untested.", "known_errors": ["In a check against measurements, rev-vdW-DF2 met our marks for enthalpies and temperatures, but missed our mark for changes between like compounds. They're mostly halides, carbonyls, cyclopentadienyls and β-diketonates, with no amide or alkoxide. Some vibrations, single points and gases' shapes were redone after its first scores.", "On 69 measured crystals the enthalpy's mean error was 13% in rev-vdW-DF2, 13% in r²SCAN-D4, 19% in r²SCAN+rVV10 and 11% in PBE0-D4, with biases of +8%, +3%, +17% and +3%. Part of that is the measurements', as two of one compound differ by 13% on average, in the 39 that have several. In rev-vdW-DF2 the change between 92 like pairs was off by 14 kJ/mol (81% of its mean size), with the right sign in 40 of the 53 changes of 10 kJ/mol or more.", "On 29, the kelvins at which a measured pressure is reached were off by 8%, 12%, 8% and 12%, in that order of methods, and the pressures by a mean 1.0, 1.6, 1.0 and 1.7 powers of ten. For the 16 metal-organics, hypothetical packings included, log10 of the calculated pressure over the measured one averaged +1.2, +1.9, +0.1 and +2.4, and 9 M(acac)3's entropies of sublimation were 12 to 20% too high, which r²SCAN+rVV10's high enthalpies offset.", "Hypothetical packings were off by 24% in 25 enthalpies and 15% in 6 temperatures, in rev-vdW-DF2. The worst temperature, ZrBr4's, was off by -44%.", "A second DFT program, our DFT code, repeated 44 early crystals' static energies on the same structures. It differed by a mean 1.5% in r²SCAN+rVV10, but was always lower in rev-vdW-DF2: by 4 to 7% for compounds with carbon, and by up to 18% for halides.", "In small crystals, 680 eV (six tested) or finer grids (five) moved the static energies by 0.6% at most. Another 3 Å on the least vacuum and the mesh's least repeat (eleven) moved them by up to 0.3%, or 2% in SbI3. A larger cell for the vibrations moved six crystals' entropies by up to 1.6%, and their lowest optical modes by up to 7%, but in 39 whose first cell had forces of over 0.04 eV/Å it moved the entropy by up to 6%, and in 17 of those a low mode by 10 to 58%. ", "For a random 30 early molecules of over 35 atoms, a longer search of the gas's shapes, from another seed, gained at most 0.6 kJ/mol (0.3% of the static energy). "], "spin": {"net_unpaired_electrons": "0", "about": "No other spin of the crystal's own molecule was calculated."}, "sublimation": [{"change": "Rh(C13H19)(cod), crystal → Rh(C13H19)(cod), gas", "static_energy_kJ_per_mol": {"rev-vdW-DF2": 122.2, "r²SCAN-D4": 107.9, "r²SCAN+rVV10": 125.8, "PBE0-D4": 103.3, "range": "22.5 kJ/mol, 20% of their mean size"}, "enthalpy_at_298_K_kJ_per_mol_guessed_as_2RT_less": {"rev-vdW-DF2": 117.3, "r²SCAN-D4": 103.0, "r²SCAN+rVV10": 120.9, "PBE0-D4": 98.3, "range": "22.6 kJ/mol, 21% of their mean size"}}], "parts_of_the_first_static_energy_kJ_per_mol": {"parting_the_rigid_molecules_in_rev-vdW-DF2": 126.1, "their_relaxing_in_the_gas_in_rev-vdW-DF2": -3.8, "the_D4_term_of_r²SCAN-D4": 81.3, "the_D4_term_of_PBE0-D4": 125.6}, "in_rev-vdW-DF2": {"mean_bonds_Å": {"relaxed_crystal": {"Rh–C": 2.222}, "gas": {"Rh–C": 2.219}}, "crystal": {"density_g_per_cm3": 1.477, "short_contacts_between_molecules_Å": {"C···H": 2.61, "H···H": 2.06, "C···C": 3.52}, "space_group": "P2_1", "hall_symbol": "P 2yb", "cell_Å_and_degrees": [8.325, 24.232, 9.548, 90.0, 115.555, 90.0], "fractional_sites": "Rh 0.9503 0.0173 0.2788; Rh 0.0605 0.2088 0.7844; C 0.3121 0.9733 0.8954; C 0.3647 0.8754 0.8513; C 0.8540 0.0288 0.5848; C 0.7314 0.9068 0.0041; C 0.2523 0.9545 0.2434; C 0.2745 0.0819 0.3028; C 0.2418 0.9301 0.3878; C 0.3457 0.0530 0.4619; C 0.6633 0.0048 0.9026; C 0.6064 0.9442 0.8683; C 0.6134 0.9229 0.0869; C 0.4555 0.9303 0.9198; C 0.8063 0.0873 0.3526; C 0.0995 0.9947 0.1570; C 0.1115 0.0532 0.1826; C 0.1537 0.9687 0.4583; C 0.1975 0.0251 0.4886; C 0.6973 0.0216 0.0673; C 0.7115 0.9870 0.3187; C 0.7862 0.0360 0.4110; C 0.6712 0.9789 0.1609; C 0.3328 0.2459 0.4073; C 0.2584 0.3455 0.3683; C 0.4568 0.1917 0.0904; C 0.0316 0.3194 0.5149; C 0.8963 0.3022 0.8910; C 0.8369 0.1815 0.9668; C 0.7373 0.2794 0.7478; C 0.7472 0.1520 0.8088; C 0.9811 0.2219 0.4084; C 0.0175 0.2818 0.3780; C 0.2277 0.2995 0.5990; C 0.2221 0.2915 0.4328; C 0.2657 0.1344 0.8577; C 0.0445 0.2603 0.9633; C 0.0176 0.2049 0.9941; C 0.7961 0.2363 0.6624; C 0.7966 0.1780 0.6884; C 0.1049 0.2029 0.5728; C 0.3445 0.2334 0.8265; C 0.3517 0.1846 0.9169; C 0.2309 0.2434 0.6693; H 0.2445 0.9846 0.7718; H 0.3648 0.0114 0.9624; H 0.2105 0.9566 0.9290; H 0.2846 0.8613 0.9112; H 0.4585 0.8421 0.8593; H 0.2735 0.8807 0.7273; H 0.9484 0.0616 0.6498; H 0.9172 0.9883 0.6260; H 0.7404 0.0318 0.6153; H 0.7191 0.8629 0.9727; H 0.8725 0.9180 0.0651; H 0.3808 0.9754 0.2740; H 0.2478 0.9206 0.1645; H 0.2370 0.1247 0.3154; H 0.3816 0.0848 0.2632; H 0.1624 0.8918 0.3550; H 0.3761 0.9179 0.4764; H 0.4476 0.0222 0.4719; H 0.4136 0.0834 0.5550; H 0.7813 0.0124 0.8803; H 0.5572 0.0315 0.8194; H 0.5812 0.9327 0.7487; H 0.5963 0.8931 0.1668; H 0.8814 0.1185 0.4380; H 0.7161 0.1031 0.2396; H 0.0120 0.9820 0.0383; H 0.0321 0.0789 0.0814; H 0.0944 0.9481 0.5271; H 0.1640 0.0449 0.5755; H 0.6470 0.0629 0.0713; H 0.7029 0.9504 0.3829; H 0.2778 0.2359 0.2828; H 0.3365 0.2077 0.4707; H 0.4715 0.2595 0.4442; H 0.4009 0.3564 0.4292; H 0.1806 0.3808 0.3785; H 0.2259 0.3406 0.2440; H 0.4216 0.1605 0.1559; H 0.4401 0.2330 0.1307; H 0.6000 0.1868 0.1210; H 0.9467 0.3102 0.5734; H 0.0221 0.3635 0.4858; H 0.9519 0.3381 0.8560; H 0.8535 0.3178 0.9790; H 0.7512 0.2149 0.9747; H 0.8541 0.1522 0.0608; H 0.6703 0.3138 0.6679; H 0.6356 0.2616 0.7794; H 0.7918 0.1086 0.8235; H 0.6003 0.1509 0.7678; H 0.0004 0.1944 0.3243; H 0.8392 0.2172 0.3838; H 0.9285 0.2946 0.2584; H 0.3288 0.3275 0.6814; H 0.2685 0.1033 0.9418; H 0.2414 0.1184 0.7439; H 0.1763 0.2783 0.0325; H 0.1319 0.1828 0.0808; H 0.7703 0.2481 0.5440; H 0.7701 0.1515 0.5876; H 0.1523 0.1607 0.5758; H 0.4229 0.2688 0.8929"}, "gas": {"Rh(C13H19)(cod)": {"search": "The learned potential OrbMol-v2 relaxed 16 shaken starts, with any groups turned, and no other isomer tried. DFT relaxed the shape that it has in the crystal's start, and the potential's lowest. They ended within 0.3 kJ/mol.", "ligand_atoms_at_bonding_distance": "Rh has 9 C", "dipole_D": 0.86, "structure_Å": "Rh -0.281 0.343 -0.673; C 3.130 -2.657 1.611; C 1.975 -2.758 3.802; C -1.295 -2.099 -2.767; C 0.487 -0.542 2.742; C -2.201 2.432 -1.930; C -2.700 1.277 0.924; C -0.800 3.073 -1.868; C -1.712 2.447 1.069; C 2.437 0.261 1.359; C 2.036 -0.455 2.657; C 0.608 -1.801 1.841; C 2.043 -2.016 2.465; C 0.691 -0.571 -2.633; C -2.160 0.949 -1.588; C -2.414 0.426 -0.299; C 0.086 2.413 -0.830; C -0.337 2.096 0.502; C 1.687 -0.287 0.144; C -0.045 -1.910 -0.612; C -0.131 -1.510 -2.001; C 0.765 -1.358 0.405; H 4.106 -2.588 2.121; H 3.231 -2.197 0.619; H 2.913 -3.729 1.461; H 1.741 -3.823 3.637; H 1.218 -2.351 4.487; H 2.950 -2.708 4.314; H -1.506 -1.523 -3.679; H -2.214 -2.153 -2.163; H -1.044 -3.127 -3.078; H 0.128 -0.777 3.752; H -0.097 0.287 2.325; H -2.898 2.954 -1.256; H -2.615 2.555 -2.944; H -2.618 0.627 1.811; H -3.748 1.640 0.906; H -0.309 2.959 -2.849; H -0.876 4.164 -1.686; H -2.100 3.356 0.581; H -1.606 2.706 2.136; H 2.287 1.350 1.476; H 3.522 0.134 1.190; H 2.589 -0.058 3.525; H -0.134 -2.610 1.948; H 0.399 -0.251 -3.636; H 1.734 -0.406 -2.387; H -2.345 0.279 -2.433; H -2.811 -0.596 -0.243; H 1.158 2.602 -0.971; H 0.459 2.074 1.251; H 2.317 -0.354 -0.742; H -0.790 -2.646 -0.287"}}}, "run_times": ["r²SCAN single point on a molecule, to choose its spin, in VASP (53 atoms): 72 s on 16 vCPUs (AMD EPYC).", "rev-vdW-DF2 relaxation of a crystal and its cell in VASP (212 atoms): 4,129 s on 32 vCPUs (AMD EPYC).", "single points on a crystal, up to r²SCAN+rVV10, in VASP (212 atoms): 875 s on 32 vCPUs (AMD EPYC).", "single points on a crystal, up to PBE0, in VASP (212 atoms): 4,197 s on 32 vCPUs (AMD EPYC).", "rev-vdW-DF2 single point on a molecule in its crystal's shape, in VASP, 2 runs (53 atoms): 191 to 207 s each on 16 vCPUs (AMD EPYC).", "a search of a molecule's shapes, with the learned potential OrbMol-v2 (53 atoms): 70 s on 8 vCPUs (Intel Xeon).", "rev-vdW-DF2 relaxation of a molecule in VASP, 2 runs (53 atoms): 1,488 to 1,562 s each on 16 vCPUs (AMD EPYC, Intel Xeon).", "single points on a molecule, up to r²SCAN+rVV10, in VASP (53 atoms): 589 s on 16 vCPUs (AMD EPYC).", "single points on a molecule, up to PBE0, in VASP (53 atoms): 262 s on 16 vCPUs (AMD EPYC)."]}